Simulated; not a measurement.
{"formula": "ZrSnF6", "space_group": "P2/c", "property": "point defect", "of": {"defect": "interstitial F"}, "method": {"name": "r²SCAN+rVV10 supercell at one k-point, searched from several starting structures in PBEsol, corrected for its size, and set against HSE06's band edges", "program": "VASP 6.6.1, with our DFT code for the band edges and the permittivity, and pydefect 0.10.1 for the correction"}, "notes": ["Charges from +1 to −1 were calculated, in a supercell of 96 atoms whose images lie 10.3 Å apart. There, at one mean-value k-point, away from Γ, VASP relaxed nine defect structures with PBEsol, and then, with r²SCAN+rVV10, the best at each charge that the defect held. A relaxation stops, often at its first step in the second functional, once it is predicted to gain under 4 meV more in the first or 8 meV in the second, and that gain is counted. One that runs out of steps may have up to 50 meV left. The size correction (after Kumagai and Oba) uses a static permittivity of 10 to 26 by axis.", "Only its likeliest places were calculated, so a lower one may have been missed. Only the nearest neighbours are listed, so longer bonds may be left out. HSE06 often makes so wide a gap too narrow, by a few tenths of an eV or, in the widest, by over 2 eV, so levels may lie further from one edge or both than is given, and one just inside the true gap may be missed. The edges' error also passes into the formation energies of charged states, and of those with a shallow or localised carrier.", "The remaining notes are on the crystal's structure and ground state.", "The gap of a halide in r²SCAN+rVV10 is typically 25 to 35% too narrow, by our tests."], "caution": "Some of these results are doubtful; see the notes after them.", "values": {"host_band_gap_eV": 5.03, "stable_charges": null, "transition_levels": [{"charges": "+1/-1", "above_valence_band_eV": 1.78, "below_conduction_band_eV": 3.24}], "formation_energy_with_fermi_level_at_valence_band_top_eV": {"+1": 0.0, "0": 2.46, "-1": 3.57}, "formation_energy_with_fermi_level_in_mid_gap_eV": 1.06, "growth_for_these_energies": {"favours_the_defect": "most", "chemical_potentials_from_elements_at_0_K_eV": {"F": -3.34}, "in_equilibrium_with": ["solid ZrF₄ from the Materials Project", "solid Sn₃F₈ from the Materials Project"]}, "opposite_growth": {"chemical_potentials_from_elements_at_0_K_eV": {"F": -3.68}, "in_equilibrium_with": ["elemental Sn", "solid ZrF₄ from the Materials Project"], "adds_to_formation_energy_eV": 0.34}}, "structure": {"cell": {"a": 6.614, "b": 5.128, "c": 7.319, "beta": 120.01}, "sites": [["Zr", "2e", 0, 0.02, 0.25], ["Sn", "2f", 0.5, 0.5294, 0.25], ["F", "4g", 0.1074, 0.1955, 0.0262], ["F", "4g", 0.2351, 0.3075, 0.4157], ["F", "4g", 0.3083, 0.1689, 0.8099]], "relaxed_in": "r²SCAN+rVV10", "starting_structure": "a measured one from the Crystallography Open Database"}, "ground_state": {"method": "r²SCAN+rVV10", "program": "our DFT code", "energy_above_hull_meV_per_atom": 0, "magnetic_order": "none"}, "notes_on_the_results": {"notes": ["Aligned by the mean electrostatic potential, HSE06's valence-band top lies 0.45 eV below r²SCAN+rVV10's, and its conduction-band bottom 0.35 eV above r²SCAN+rVV10's, whose gap is 4.23 eV with the supercell's settings. These values leave out spin–orbit coupling, which narrows the ground state's gap by 0.04 eV. Unless it is said below, a deep level stays put while those edges move, so its depth changes by that edge's shift.", "The level (+1/−1) takes more than one electron at once (negative U), and there the charge 0 lies 0.67 eV higher.", "At a charge of −1, it has 2 Sn at 2.10 to 2.29 Å and 3 F at 2.48 to 2.56 Å, and 2 F atoms have moved 0.8 Å away from it. At a charge of +1, it has 1 Sn at 1.87 Å.", "From its element at 0 K, whatever else that would form, it costs 3.34 eV less.", "A separate search, for the crystal's doping limits, found this defect lower, with a formation energy at the valence-band top of 7.81 eV at a charge of −2. So which charges are stable isn't settled, nor is any level or energy that this undercuts.", "These numbers aren't settled, and are only for information. The charges that came out stable are +1 and −1.", "F₂ is taken as no richer than at 1000 K and 1 bar, and all else is at 0 K. With the Fermi level less than 1.46 eV below the conduction-band bottom its energy is below zero, so it would form until it had pushed the Fermi level back.", "The remaining notes are on the crystal's structure and ground state.", "Only estimates put some other structures of this formula higher, so one may still be lower. They rest partly on a stored DFT result in our DFT code's r²SCAN, shifted by a fit to the scale of our DFT code's r²SCAN+rVV10, and partly on a structure that a learned potential relaxed, and DFT didn't."], "on_the_method": {"known_error": "This sort of defect wasn't checked systematically, but donors' levels deeper than 0.1 eV were 0.4 eV from measured ones on average, and anion vacancies' 0.6 eV; formation energies were 0.5 eV off for Schottky and Frenkel pairs, nearly all in halides, and a like calculation of neutral oxygen vacancies was 0.8 eV off."}}, "run_times": {"this_property": ["Our DFT code, r²SCAN single point (16 atoms, 48 k-points): 8 s on 4 vCPUs (AMD EPYC).", "Our DFT code, r²SCAN single point (16 atoms, 180 k-points): 6 s on 16 vCPUs (AMD EPYC).", "Our DFT code, r²SCAN single point with band energies (16 atoms, 48 k-points, bands at 103 k-points): 12 s on 16 vCPUs (Intel Xeon).", "Our DFT code, r²SCAN single point with band energies, 2 runs (16 atoms, 48 k-points): 11 s (bands at 18 k-points) and 12 s (bands at 33 k-points) on 4 vCPUs (AMD EPYC).", "Our DFT code, HSE06 single point with band energies (16 atoms, 30 k-points, bands at 2 k-points): 53 s on 16 vCPUs (AMD EPYC).", "Our DFT code, r²SCAN single point with band energies (16 atoms, 96 k-points, bands at 4 k-points): 9 s on 4 vCPUs (AMD EPYC).", "Our DFT code, r²SCAN DFPT Γ-point phonons, permittivity and Born charges with their ground state (16 atoms, 48 k-points, further k-points of its own for the field's response): 30 s on 16 vCPUs (AMD EPYC).", "pydefect, finite-size charge corrections, 9 runs: 2 s each on 4 vCPUs (Intel Xeon), summing to 18 s.", "Its runs, timed or not, include those on the perfect crystal, and any on an element, but not those behind its hull of competing phases."]}}